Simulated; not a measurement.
{"formula": "Na3HoSi2O7", "space_group": "P6_3/m", "property": "relaxed structure and formation energy", "method": {"name": "r²SCAN", "program": "our DFT code", "known_error": "On compounds of trivalent lanthanides with 4f in the core in our tests, it missed measured volumes by 1.5% and five formation enthalpies by 0.1 eV per atom on average. Its competing phases and elements may have used any of our builds. Put on one zero, their energies agreed within 0.13 meV per atom in nine of ten, but about one magnetic run in fifty ended in another state."}, "notes": ["A learned potential took the relaxation's first steps, and DFT finished it. No distortion of lower symmetry was looked for, except any that an order of spins or orbitals brings, so the crystal may be unstable against one.", "The hull is built from a list of measured and predicted phases of these elements, in the same method. Most of those were relaxed by a learned potential and then loosely by DFT, which in a few left the potential's cell as it was.", "A label such as Na1 counts that element's sites, in the structure's order.", "The formation energy is relative to bcc Na, hcp Ho (taken without spin, though weak 5d moments would lower that metal by about 20 meV per atom in r²SCAN with 4f frozen), diamond Si and O₂ molecules.", "Our list of phases has no other structure of this formula, so none was compared.", "Ho is calculated as trivalent, with its 4f electrons held in the core, so their moment and levels are left out. Its PAW file is pslibrary's, regenerated with an added f projector that was set by agreement with VASP.", "Holding 4f in the core leaves false steps in formation energy from one lanthanide to the next. In our tests against measurement, and relative to La₂O₃, the sesquioxides in plain r²SCAN are bound too weakly by 0.4 eV for each Pr, 0.25 for Nd and 0.1 for Sm, and too strongly by up to 0.1 for Tb to Er and 0.2 for Tm. Gd's and Lu's, with 4f in the valence, are 0.15 and 0.2 too weak on that scale. The steps are smaller in alloys. The energy above the hull mostly cancels these steps. A frozen 4f shell overstates the lanthanides' contraction. In our r²SCAN tests against measured cells, insulators' volumes were typically 2% too large with Pr or Nd and 1 to 2% too small with Dy to Tm, against 0.5% too large with Y, La or Lu.", "The gap in r²SCAN is usually too narrow, but the 4f levels that are left out, above all Pr's and Tb's, can really lie inside a wide gap, and make the real one narrower still."], "structure": {"cell": {"a": 9.393, "c": 13.703}, "sites": [["Na", "2b", 0, 0, 0], ["Na", "2c", "1/3", "2/3", 0.25], ["Na", "2d", "2/3", "1/3", 0.25], ["Na", "12i", 0.0144, 0.3311, 0.0878], ["Ho", "2a", 0, 0, 0.25], ["Ho", "4f", "1/3", "2/3", 0.0195], ["Si", "12i", 0.0183, 0.3457, 0.6406], ["O", "6h", 0.4174, 0.3153, 0.25], ["O", "12i", 0.0498, 0.8505, 0.1394], ["O", "12i", 0.1246, 0.6096, 0.1215], ["O", "12i", 0.1702, 0.44, 0.5645]], "relaxed_in": "r²SCAN", "before_relaxation": {"source": "a measured one from the Crystallography Open Database", "space_group": "P6_3/m", "cell": {"a": 9.423, "c": 13.788}, "sites": [["Na", "2b", 0, 0, 0], ["Na", "2c", "1/3", "2/3", 0.25], ["Na", "2d", "2/3", "1/3", 0.25], ["Na", "12i", 0.0134, 0.3306, 0.0894], ["Ho", "2a", 0, 0, 0.25], ["Ho", "4f", "1/3", "2/3", 0.0188], ["Si", "12i", 0.0183, 0.3462, 0.641], ["O", "6h", 0.4186, 0.319, 0.25], ["O", "12i", 0.0485, 0.8487, 0.1393], ["O", "12i", 0.1238, 0.6098, 0.1208], ["O", "12i", 0.1705, 0.4409, 0.5665]]}}, "values": {"formation_energy_eV_per_atom": -2.913, "energy_above_hull_meV_per_atom": 11, "band_gap_eV": 4.62, "gap_is_direct": false, "least_direct_gap_eV": 4.65, "density_g_per_cm3": 3.83, "volume_Å3_per_atom": 13.42, "magnetic_order_without_4f_moments": "none", "dimensions_of_bonding": 3, "is_polar": false, "nearest_neighbours_Å": {"Si–O": 1.62, "Ho–O": 2.22, "Na–O": 2.26}, "neighbours": {"Na1": "6 O at 2.55 Å", "Na2": "6 O at 2.49 Å [NaO₆ trigonal prism]", "Na3": "3 O at 2.26 Å [NaO₃ trigonal plane]", "Na4": "4 O at 2.28 to 2.46 Å [NaO₄, with angles of 82 to 119°; 2 more O at 3.09 to 3.19 Å]", "Ho1": "6 O at 2.27 Å [HoO₆ trigonal prism]", "Ho2": "6 O (3 at 2.22 and 3 at 2.24 Å) [HoO₆ octahedron, angles 85 to 96°]", "Si": "4 O (2 at 1.62, 1 at 1.63 and 1 at 1.67 Å) [SiO₄ tetrahedron, angles 104 to 113°]", "O1": "2 Si at 1.67 Å (128° apart) and 1 Na at 2.26 Å", "O2, O3 and O4": "1 Si at 1.62 to 1.63 Å, 1 Ho at 2.22 to 2.27 Å and 2 Na at 2.28 to 2.55 Å"}, "shortest_distances_of_other_pairs_Å": {"Si–Si": 3.0, "Na–Si": 3.13, "Na–Ho": 3.16, "Na–Na": 3.27, "Ho–Si": 3.5}, "lowest_mixture_of_other_formulas": [{"formula": "NaHoSiO4", "space_group": "Pnma", "share_of_atoms": 0.538, "formation_energy_eV_per_atom": -3.241, "structure_is_by_analogy": true}, {"formula": "Na2SiO3", "space_group": "Cmc2_1", "share_of_atoms": 0.462, "formation_energy_eV_per_atom": -2.555, "structure_is_from": "the Materials Project"}], "energy_above_that_mixture_meV_per_atom": 11}, "measured": ["Measured at 294 K: a = 9.423 Å and c = 13.788 Å (Latshaw et al., Journal of Solid State Chemistry, 2015; COD 1561595). The relaxed volume is 1.2% smaller. In the measured cell, the relaxed fractional coordinates put every atom within 0.04 Å of its measured place.", "Measured: volume 13.59 Å³/atom (294 K, diffraction)."], "notes_on_the_results": {"notes": ["Through their 6 O, Na1 and Na2 each share faces with 2 Ho, and corners with 6 Na (Na–O–Na 85 to 104°) and 6 Si. Through its 3 O, Na3 shares corners with 6 Si. Through its 4 O, Na4 shares an edge with 1 Ho, and corners with 4 Na (Na–O–Na 85 to 108°), 2 Ho and 4 Si. Through its 6 O, Ho1 shares faces with 2 Na, and corners with 6 Na and 6 Si. Through its 6 O, Ho2 shares a face with 1 Na, edges with 3 Na, and corners with 3 Na and 6 Si. Through its 4 O, Si shares corners with 7 Na, 3 Ho and 1 Si (Si–O–Si 128°).", "The relaxed crystal is itself among the listed phases, one from the Materials Project, and the Materials Project or the COD lists a sample in its space group.", "No moments survive from a start with parallel spins.", "The band gap is indirect, from M to Γ. The least direct gap lies at Γ."]}, "run_times": {"relaxation_and_ground_state": ["The learned potential PET-OMat, first guess at the structure, which DFT may not use (78 atoms): 17 s on 4 vCPUs (AMD EPYC).", "Our DFT code, r²SCAN single point, 2 runs (78 atoms): 21 s (48 k-points) and 27 s (18 k-points, spin-polarised) on 16 vCPUs (AMD EPYC).", "Our DFT code, r²SCAN relaxation (78 atoms, 18 k-points, 6 steps): 25 s on 16 vCPUs (AMD EPYC).", "Our DFT code, r²SCAN single point with band energies, 2 runs (78 atoms, 18 k-points): 35 s (bands at 24 k-points) and 51 s (bands at 42 k-points) on 16 vCPUs (AMD EPYC).", "Together these used 44 vCPU-minutes."]}}